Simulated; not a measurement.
{"formula": "Na3ScSb2Se6", "space_group": "C2/m", "property": "relaxed structure and formation energy", "method": {"name": "r²SCAN+rVV10", "program": "dft"}, "notes": ["A learned potential took the relaxation's first steps, and DFT finished it. No distortion of lower symmetry was looked for, except any that an order of spins or orbitals brings, so the crystal may be unstable against one.", "The values with spin–orbit coupling rest on a further run, with no atom moved. All the others leave it out.", "The hull is built from a list of measured and predicted phases of these elements, in the same method. Most of those were relaxed by a learned potential and then loosely by DFT, which in a few left the potential's cell as it was.", "In our tests the cohesive energies of 22 transition metals missed by 0.4 eV per atom on average, and a compound carries its elements' errors in proportion.", "A label such as Na1 counts that element's sites, in the structure's order.", "The formation energy is relative to bcc Na, hcp Sc (ferromagnetic in r²SCAN+rVV10, unlike the real metal; the moments lower that metal by about 40 meV per Sc atom), rhombohedral Sb and trigonal Se.", "Our list of phases has no other structure of this formula, so none was compared.", "The gap in r²SCAN+rVV10 is typically 20 to 30% too narrow, by our tests."], "values": {"formation_energy_eV_per_atom": -1.101, "energy_above_hull_meV_per_atom": 16, "cohesive_energy_eV_per_atom": 3.55, "band_gap_eV": 1.46, "gap_is_direct": false, "least_direct_gap_eV": 1.73, "density_g_per_cm3": 4.7, "volume_Å3_per_atom": 24.47, "magnetic_order": "none", "formation_energy_with_spin_orbit_eV_per_atom": -1.095, "band_gap_with_spin_orbit_eV": 1.39, "least_direct_gap_with_spin_orbit_eV": 1.66, "dimensions_of_bonding": 3, "is_polar": false, "nearest_neighbours_Å": {"Sc–Se": 2.74, "Sb–Se": 2.86, "Na–Se": 2.96}, "neighbours": {"Na1": "6 Se (4 at 2.96 and 2 at 3.06 Å) [NaSe₆ octahedron, angles 82 to 98°]", "Na2": "6 Se (2 at 2.96 and 4 at 3.01 Å) [NaSe₆ octahedron, angles 81 to 96°]", "Sc": "6 Se (4 at 2.74 and 2 at 2.75 Å) [ScSe₆ octahedron]", "Sb": "6 Se (4 at 2.86 and 2 at 2.87 Å) [SbSe₆ octahedron, angles 84 to 93°]", "Se1": "1 Sc at 2.75 Å, 2 Sb at 2.86 Å and 3 Na (2 at 3.01 and 1 at 3.06 Å)", "Se2": "1 Sc at 2.74 Å, 2 Sb at 2.86 and 2.87 Å and 3 Na (2 at 2.96 and 1 at 3.01 Å)"}, "shortest_distances_of_other_pairs_Å": {"Na–Na": 3.97}, "lowest_mixture_of_other_formulas": [{"formula": "NaSbSe2", "space_group": "C2/c", "share_of_atoms": 0.667, "formation_energy_eV_per_atom": -0.751, "structure_is_by_analogy": true}, {"formula": "NaScSe2", "space_group": "R-3m", "share_of_atoms": 0.333, "formation_energy_eV_per_atom": -1.847, "structure_is_by_analogy": true}], "energy_above_that_mixture_meV_per_atom": 16}, "structure": {"cell": {"a": 7.031, "b": 12.184, "c": 7.247, "beta": 108.91}, "sites": [["Na", "2a", 0, 0, 0], ["Na", "4g", 0, 0.3262, 0], ["Sc", "2d", 0, 0.5, 0.5], ["Sb", "4h", 0, 0.1655, 0.5], ["Se", "4i", 0.2571, 0, 0.7303], ["Se", "8j", 0.2361, 0.3402, 0.7286]], "relaxed_in": "r²SCAN+rVV10", "before_relaxation": {"source": "a calculated one from the Alexandria database", "space_group": "C2/m", "cell": {"a": 7.104, "b": 12.318, "c": 7.386, "beta": 108.78}, "sites": [["Na", "2a", 0, 0, 0], ["Na", "4g", 0, 0.3259, 0], ["Sc", "2d", 0, 0.5, 0.5], ["Sb", "4h", 0, 0.1655, 0.5], ["Se", "4i", 0.2563, 0, 0.7262], ["Se", "8j", 0.2346, 0.3404, 0.725]]}}, "notes_on_the_results": {"notes": ["Through its 6 Se, each Na shares edges with 6 Na, 2 Sc and 4 Sb, and corners with 2 Sc and 4 Sb. Through its 6 Se, Sc shares edges with 6 Na and 6 Sb, and corners with 6 Na. Through its 6 Se, Sb shares edges with 6 Na, 3 Sc and 3 Sb, and corners with 6 Na.", "No moments survive from a start with parallel spins.", "The band gap is indirect, from the zone-boundary point k = (0, 1, 0) to a point near k = (0, 0, 0.25). The least direct gap lies at a point near k = (0.06, 0, 0.24). Here k is in the reciprocal axes of the conventional cell."], "on_the_method": {"known_error": "On compounds with a large volume per atom in our tests, it missed measured formation enthalpies by 0.06 eV per atom and volumes by 1.7% on average. Its competing phases and elements may have used any of our builds. Put on one zero, their energies agreed within 0.13 meV per atom in nine of ten, but about one magnetic run in fifty ended in another state."}}, "run_times": {"relaxation_and_ground_state": ["The learned potential PET-MAD, first guess at the structure, which DFT may not use (12 atoms): 15 s on 4 vCPUs (AMD EPYC).", "r²SCAN+rVV10 single point, 2 runs (12 atoms): 9 s (3×3×3 k-mesh) and 25 s (36 k-points, spin-polarised) on 4 vCPUs (Intel Xeon).", "r²SCAN+rVV10 single point (12 atoms, 135 k-points): 5 s on 16 vCPUs (AMD EPYC).", "r²SCAN+rVV10 relaxation (12 atoms, 36 k-points, 6 steps): 11 s on 16 vCPUs (AMD EPYC).", "r²SCAN+rVV10 single point with band energies (12 atoms, 36 k-points, bands at 80 k-points): 7 s on 16 vCPUs (AMD EPYC).", "r²SCAN+rVV10 single point with band energies, 2 runs (12 atoms, 36 k-points): 14 s (bands at 10 k-points) and 20 s (bands at 23 k-points) on 4 vCPUs (Intel Xeon).", "r²SCAN+rVV10+SOC single point with band energies (12 atoms, 3×3×3 k-mesh, bands at 11 k-points): 9 s on 16 vCPUs (AMD EPYC).", "Together these used 14 vCPU-minutes."]}}